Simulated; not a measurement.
{"formula": "CsTlGeBr2Cl2", "space_group": "I4mm", "property": "effective masses", "method": {"name": "r²SCAN+rVV10 without spin–orbit coupling or phonons, as the bare bands' conductivity masses, averaged over each edge's carriers at 300 K", "program": "The DFT code and BoltzTraP2 26.3.1", "known_error": "In our tests against HSE06 with spin–orbit coupling, r²SCAN's mean masses were 8% off for the electrons of 12 semiconductors and 13% off for the holes of nine, which were mostly too light."}, "notes": ["A carrier's mass is the harmonic mean over directions.", "The distance to the next band is the least at one k-point, among the states within 0.1 eV of the edge.", "Spin–orbit coupling on its heavy atoms can change the masses markedly.", "Values are capped at 50 mₑ. A heavier mass is only rough, and the interpolation's noise can make it far too light.", "Coordinates of k are in the reciprocal axes of the conventional cell.", "The remaining notes are on the crystal's structure and ground state.", "Without spin–orbit coupling, the gap in r²SCAN+rVV10 of a halide of Tl or Pb is typically about 10% too narrow."], "values": {"electron_mass_mₑ": 0.34, "electron_masses_by_direction_mₑ": {"in the ab plane": 0.23, "along c": 8.6}, "electron_density_of_states_mass_mₑ": 1.0, "effective_density_of_conduction_states_at_300_K_per_cm3": 2.5e+19, "conduction_bottom_at": "zone-boundary point k = (0.5, 0.5, 0)", "distance_to_the_next_conduction_band_eV": 0.0, "hole_mass_mₑ": 0.22, "hole_masses_by_direction_mₑ": {"in the ab plane": 0.15, "along c": "over 50"}, "hole_density_of_states_mass_mₑ": 0.72, "effective_density_of_valence_states_at_300_K_per_cm3": 1.5e+19, "valence_top_at": "zone-boundary point k = (0.5, 0.5, 0.5)", "distance_to_the_next_valence_band_eV": 1.88}, "structure": {"cell": {"a": 5.188, "c": 17.107}, "sites": [["Cs", "2a", 0, 0, 0], ["Tl", "2a", 0, 0, 0.277], ["Ge", "2a", 0, 0, 0.642], ["Br", "2a", 0, 0, 0.4619], ["Br", "2a", 0, 0, 0.7952], ["Cl", "4b", 0, 0.5, 0.1429]], "relaxed_in": "r²SCAN+rVV10", "starting_structure": "a calculated one from the Open Quantum Materials Database"}, "ground_state": {"method": "r²SCAN+rVV10", "program": "dft", "energy_above_hull_meV_per_atom": 42, "magnetic_order": "none"}, "notes_on_the_results": {"notes": ["The valence band comes within 0.02 eV of its top at the zone-boundary point k = (0.5, 0.5, 0) too.", "Holes, whose edge lies at the zone-boundary point k = (0.5, 0.5, 0.5): 0.15 mₑ in the ab plane and 62 along c, with a harmonic mean of 0.22. Their band comes within 0.02 eV of that edge at the zone-boundary point k = (0.5, 0.5, 0), where the gap counts as direct. Their density-of-states mass, with all bands and valleys, is 0.72 mₑ. At the edge's own wavevector, the next band lies 2.03 eV lower. Among the states within 0.1 eV of the edge, that vertical distance falls to about 1.88 eV."]}, "run_times": {"this_property": ["r²SCAN+rVV10 single point with band energies (7 atoms, 36 k-points, bands at 30 k-points): 10 s on 4 vCPUs (Intel Xeon).", "r²SCAN+rVV10 single point with band energies, 5 runs (7 atoms, 36 k-points): from 7 s (bands at 97 k-points) to 11 s (bands at 249 k-points) on 16 vCPUs, summing to 41 s.", "BoltzTraP2, band interpolation and Boltzmann transport (7 atoms, 3 bands, 566 irreducible k-points): 13 s on 4 vCPUs (AMD EPYC).", "Together these used 12 vCPU-minutes."]}}